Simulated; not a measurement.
{"formula": "Ag2PdO2", "space_group": "Immm", "property": "surface energy and band edges", "of": {"face": "(0 1 1)", "termination": "Ag, with O at 0.90 Å beneath it as cut"}, "method": {"name": "r²SCAN on a slab, with HSE06 for the band edges that are marked so", "program": "dft", "known_error": "In our tests on ten faces, ionisation energies were on average 0.4 eV off in HSE06 and 0.8 in r²SCAN, and up to 1.1 and 1.7 too low (MgO), and seven faces' affinities 0.3 and 0.4 eV off on average, and up to 0.9 and 1.2; the surface energy is untested."}, "notes": ["The cut breaks 24.3 Ag–Pd (3.07 Å), 12.2 Ag–O (2.28 Å) and 6.1 Ag–Ag (2.83 Å) bonds per nm², for the two new faces together.", "The slab is bare and stoichiometric. A learned potential (PET-OMat) chose its cut and starting positions, from which r²SCAN relaxed it, with its middle held. A reconstruction may have been missed.", "The remaining notes are on the crystal's structure and ground state.", "r²SCAN puts Cu's and Ag's filled d levels too high, so such a compound's gap is typically 0.8 to 1.5 eV too narrow, and can close."], "caution": "Some of these results are doubtful; see the notes after them.", "structure": {"cell": {"a": 3.01, "b": 4.554, "c": 9.938}, "sites": [["Ag", "4i", 0, 0, 0.3576], ["Pd", "2a", 0, 0, 0], ["O", "4j", 0.5, 0, 0.1392]], "relaxed_in": "r²SCAN", "starting_structure": "a measured one from the Crystallography Open Database", "slab": {"atoms": 30, "thickness_A": 24.8, "surface_cell": {"a": 3.01, "b": 5.67, "gamma": 74.6}}}, "values": {"surface_energy_J_per_m2": 0.6, "ionisation_energy_eV": 5.47, "electron_affinity_eV": 5.21, "ionisation_energy_hse06_eV": 6.06, "electron_affinity_hse06_eV": 4.94, "gap_at_face_eV": 0.26, "tensile_surface_stress_averaged_over_directions_N_per_m": 1.1, "outer_atoms_move_out_from_slab_middle_A": {"Ag": -0.51}}, "ground_state": {"method": "r²SCAN", "program": "dft", "energy_above_hull_meV_per_atom": 33, "magnetic_order": "none"}, "notes_on_the_results": {"notes": ["Relaxing moves Ag atoms by up to 1.8 Å, so the values are of a face that has rearranged, and may no longer end as it was cut.", "The surface stress isn't converged with thickness: a thinner slab gives 1.9 N/m."]}, "run_times": {"this_property": ["The learned potential PET-OMat, first guess at the structure, which DFT may not use (5 atoms): 8 s on 4 vCPUs (Intel Xeon).", "The learned potential PET-OMat, screening and relaxations of candidate slabs, 3 runs (at most 128 atoms): from 87 s (1 face) to 4.2 min (14 faces) on 16 vCPUs (AMD EPYC), summing to 7.4 min.", "r²SCAN relaxation in a fixed cell, 6 runs (cell with vacuum): from 8 s (15 atoms, 40 k-points, 3 steps) to 1.8 min (30 atoms, 24 k-points, 12 steps) on 16 vCPUs (AMD EPYC), summing to 4.4 min.", "r²SCAN single point, 8 runs: from 12 s (5 atoms, 490 k-points) to 1.9 min (25 atoms, 70 k-points, cell with vacuum) on 4 vCPUs (AMD EPYC), summing to 5.2 min.", "r²SCAN single point, 4 runs (cell with vacuum): from 13 s (20 atoms, 50 k-points) to 33 s (40 atoms, 40 k-points) on 16 vCPUs (AMD EPYC), summing to 1.7 min.", "r²SCAN single point with band energies, 3 runs (cell with vacuum): from 23 s (25 atoms, 70 k-points, bands at 37 k-points) to 50 s (40 atoms, 40 k-points, bands at 31 k-points) on 16 vCPUs (AMD EPYC), summing to 1.9 min.", "r²SCAN single point with band energies, 2 runs (5 atoms, bands at 1 k-point): 7 s (243 k-points) and 9 s (384 k-points) on 4 vCPUs (AMD EPYC).", "HSE06 single point with band energies (5 atoms, 243 k-points, bands at 6 k-points): 17 s on 16 vCPUs (AMD EPYC).", "HSE06 single point, 3 runs (cell with vacuum): from 66 s (15 atoms, 24 k-points) to 7.9 min (30 atoms, 12 k-points) on 16 vCPUs (AMD EPYC), summing to 13 min.", "Together these used 7.9 vCPU-hours.", "These runs were for 3 cuts of its faces together."]}}